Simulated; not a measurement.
{"formula": "Ag7TaS6", "space_group": "Cm", "property": "refractive index and optical absorption", "method": {"name": "r²SCAN by independent particles, moved to HSE06's gap, without excitons, local fields, phonons or spin–orbit coupling", "program": "dft", "known_error": "In our tests on 54 crystals with direct gaps over 1.2 eV, it missed the refractive index measured below the gap by 3% on average, while Abbe numbers were about a quarter too high, and absorption near the edge was often only half the measured."}, "notes": ["The onsets share the error of HSE06's gap. In our tests on nine compounds of Cu with an early transition metal, HSE06 was usually too wide, by 0.3 eV on average, and in two such oxides of Ag it was within 0.25.", "The remaining notes are on the crystal's structure and ground state.", "r²SCAN puts Cu's and Ag's filled d levels too high, so such a compound's gap is typically 0.6 to 1.1 eV too narrow, and can close."], "caution": "Some of these results are doubtful; see the notes after them.", "structure": {"cell": {"a": 13.095, "b": 7.384, "c": 7.445, "beta": 123.95}, "sites": [["Ag", "2a", 0, 0, 0], ["Ag", "4b", 0.0056, 0.2128, 0.3476], ["Ag", "4b", 0.15, 0.229, 0.8119], ["Ag", "4b", 0.2907, 0.2917, 0.6239], ["Ta", "2a", 0.52, 0, 0.0675], ["S", "2a", 0.382, 0, 0.1656], ["S", "2a", 0.4154, 0, 0.699], ["S", "2a", 0.7799, 0, 0.8889], ["S", "2a", 0.9891, 0, 0.5936], ["S", "4b", 0.1535, 0.2569, 0.2059]], "relaxed_in": "r²SCAN", "starting_structure": "a calculated one from the Alexandria database"}, "values": {"refractive_index_at_long_wavelengths": 2.71, "electronic_permittivity": 7.37, "refractive_index_at_589_nm": 3.08, "refractive_index_at_589_nm_by_polarisation": {"perpendicular to the bc plane": 3.01, "along b": 3.05, "along c": 3.18}, "birefringence_at_long_wavelengths": 0.061, "birefringence_at_589_nm": 0.179, "abbe_number": null, "onset_of_direct_absorption_at_1_per_μm_eV": 2.18, "onset_above_band_gap_eV": 0.52, "onset_of_direct_absorption_at_10_per_μm_eV": 2.8, "direct_absorption_at_589_nm_per_μm": 0.44, "efficiency_of_an_ideal_solar_cell_0.5_μm_thick_by_direct_absorption_percent": 13.4}, "ground_state": {"method": "r²SCAN", "program": "dft", "energy_above_hull_meV_per_atom": 16, "magnetic_order": "none"}, "notes_on_the_results": {"notes": ["Every transition is moved up by 0.60 eV, which makes the least direct gap 2.08 eV, as in HSE06. The band gap in HSE06 is 1.66 eV, and without phonons nothing is absorbed between the two.", "The transition across r²SCAN's least direct gap, at Γ, is allowed: its Kane energy 2|p|²/m is 1.07 eV, as a mean over polarisations. That is summed over the 2 transitions within about 0.03 eV of the lowest.", "Some polarisation reaches 1 per μm at 2.10 eV, and at 2.41 eV all of them do, a spread of 0.31 eV. The first polarisation lies along c and the last nearly perpendicular to the bc plane, 85° apart.", "Up to 9 eV, the mean ε₂, smoothed by 0.1 eV, has a peak of 9.5 at 4.3 eV.", "Light of 589 nm lies above the direct gap, so the index there is the real part of a complex one, which we haven't tested and which can change fast with the wavelength. The mean index rises by 0.3998 from 656 to 486 nm, for an Abbe number of 5.2, which doesn't count, since the crystal absorbs at or near those wavelengths.", "Sunlight (AM1.5G) offers 23.7 mA/cm² above the band gap of 1.66 eV, of which a film 500 nm thick on a mirror, with no reflection at its front, absorbs 10.8 by direct transitions. With only the radiative loss of a perfect absorber with that gap, a film's efficiency would be 13.4%. With so indirect a gap a real film also absorbs with a phonon's help, as silicon does, and could be far more efficient.", "The remaining notes are on the crystal's structure and ground state.", "The crystal's relaxation began in space group P1 with 14 atoms in the primitive cell, and ended within 0.03 Å of the higher symmetry of space group Cm.", "Another structure of this formula, one from the Materials Project in space group Pc, lies 8 meV per atom below the crystal."]}, "run_times": {"this_property": ["HSE06 single point with band energies (14 atoms, 60 k-points, bands at 6 k-points): 2.5 min on 32 vCPUs (Intel Xeon).", "r²SCAN single point with independent-particle optics (14 atoms, 4×4×4 k-mesh, 153 bands, k·p interpolation between the k-points): 3.9 min on 4 vCPUs (Intel Xeon).", "r²SCAN single point with independent-particle optics (14 atoms, 4×4×4 k-mesh, 1 k-point for the optics, 26 empty bands): 1.8 min on 4 vCPUs (Intel Xeon).", "Together these used 1.7 vCPU-hours."]}}